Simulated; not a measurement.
{"formula": "Hf3GeO8", "space_group": "P-43m", "property": "point defect", "of": {"defect": "F on O's site", "site": ["O", "4e", 0.6997, 0.6997, 0.6997]}, "method": {"name": "r²SCAN supercell at one k-point, searched from several starting structures in PBEsol, corrected for its size, and set against HSE06's band edges", "program": "VASP 6.6.1, with our DFT code for the band edges and the permittivity, and pydefect 0.10.1 for the correction", "known_error": "Twenty donors' levels were 0.15 eV from measured ones on average, but the seven deeper than 0.1 eV were 0.4 off and the worst 1.4; formation energies were 0.5 eV off for Schottky and Frenkel pairs, nearly all in halides, and a like calculation of neutral oxygen vacancies was 0.8 eV off."}, "notes": ["The remaining notes are on the crystal's structure and ground state.", "The gap in r²SCAN is typically 20 to 30% too narrow, by our tests."], "caution": "Some of these results are doubtful; see the notes after them.", "structure": {"cell": {"a": 5.036}, "sites": [["Hf", "3c", 0, 0.5, 0.5], ["Ge", "1a", 0, 0, 0], ["O", "4e", 0.2043, 0.2043, 0.2043], ["O", "4e", 0.6997, 0.6997, 0.6997]], "relaxed_in": "r²SCAN", "starting_structure": "a calculated one from the Alexandria database"}, "values": {"host_band_gap_eV": 6.1, "stable_charges": null, "transition_levels": [{"charges": "+1/0", "above_valence_band_eV": null, "below_conduction_band_eV": null}], "formation_energy_with_fermi_level_at_valence_band_top_eV": {"+1": -3.01, "0": null}, "formation_energy_with_fermi_level_in_mid_gap_eV": 0.04, "growth_for_these_energies": {"favours_the_defect": "most", "chemical_potentials_from_elements_at_0_K_eV": {"F": -3.63, "O": -2.78}, "in_equilibrium_with": ["the phases into which the crystal would decompose, in its place", "elemental Ge", "solid HfGeO₄ from the Materials Project", "solid HfF₄ from the Materials Project"]}, "unpaired_electrons": {"+1": 0, "0": 1}}, "ground_state": {"method": "r²SCAN", "program": "our DFT code", "energy_above_hull_meV_per_atom": 13, "magnetic_order": "none"}, "notes_on_the_results": {"notes": ["Charges from +1 to −1 were calculated, in a supercell of 96 atoms whose images lie 10.1 Å apart. There, at one mean-value k-point, away from Γ, VASP relaxed eleven defect structures with PBEsol, and then, with r²SCAN, the best at each charge that the defect held. A relaxation stops, often at its first step in the second functional, once it is predicted to gain under 4 meV more in the first or 8 meV in the second, and that gain is counted. One that runs out of steps may have up to 50 meV left. The size correction (after Kumagai and Oba) uses a static permittivity of 19.7. Of two sites it is on the one that is lowest at a charge of +1, by 0.51 eV in PBEsol. Its other charges were started only there, and on another site its levels may differ.", "Aligned by the mean electrostatic potential, HSE06's valence-band top lies 0.74 eV below r²SCAN's, and its conduction-band bottom 0.50 eV above r²SCAN's, whose gap is 4.86 eV with the supercell's settings. These values leave out spin–orbit coupling, which hardly changes the ground state's gap. Unless it is said below, a deep level stays put while those edges move, so its depth changes by that edge's shift.", "At a charge of +1, it has 3 Hf at 2.19 Å and 6 O at 2.51 to 2.62 Å, where O had 3 Hf at 2.08 Å and 6 O at 2.59 to 2.63 Å. At a charge of −1, it has 3 Hf at 2.17 to 2.24 Å and 6 O at 2.52 to 2.64 Å, where O had 3 Hf at 2.08 Å and 6 O at 2.59 to 2.63 Å.", "These energies put the crystal 13 meV per atom above its competing phases of other formulas, which is within the functional's error, so it is taken as level with them, which narrows the chemical potentials' range or fixes them.", "The following capture's numbers are only for information, and aren't settled, since the energy of one of its two charges isn't. At a charge of 0 the defect can capture a hole from the valence-band top, which frees 5.49 eV. The atoms then move, by 1.3 amu^½ Å in mass-weighted distance, and give 0.80 eV to phonons, so the emission peaks at 4.69 eV. Of that relaxation, 0.30 eV is the correction for the cell's size, mostly for the ions' polarisation beyond it. The motion and its forces are only those within the cell. By the forces that set off that motion, the phonons' mean energy is 74 meV, and so the Huang–Rhys factor is 11. That makes the band 0.57 eV wide at half its height in the cold, and 0.61 eV at 300 K. The two states' parabolas cross 6.9 eV up, which is the classical barrier to capture without light. Any error in HSE06's gap passes into these energies. This capture is at the level (+1/0), 5.49 eV above the valence-band top and 0.61 eV below the conduction-band bottom. That isn't among the levels above, since the state at a charge of 0 misses being stable by 0.32 eV where it comes nearest. In that state the electron traps itself. 71% of its orbital is on one Hf. The Hf's 7 bonds to O, of 2.04 to 2.36 Å, lengthen by between 0.03 and 0.11 Å, and its bond to F, of 2.19 Å, hardly changes.", "At a charge of −1, but for the move of the conduction-band bottom to HSE06's, electrons are bound hardly more deeply than in the perfect crystal, if at all, and may lie on the host. So that charge isn't counted. The charge 0 misses being stable by 0.32 eV. But its electron is taken to move with the conduction-band bottom from r²SCAN to HSE06, which adds 0.50 eV, while those at −1 aren't, in much the same structure. So it may be stable, and its energy and levels aren't settled. Whether a charge more negative than 0 is stable isn't known, since that turns on an energy that this method can't give.", "These numbers aren't settled, and are only for information. The charges that came out stable are +1 and −1. With the Fermi level at the valence-band top, the formation energy came out at 2.48 eV at a charge of 0 and 7.33 eV at −1. A localised carrier's energy is from an orbital of the distorted cell without it, and moves with its band edge from r²SCAN to HSE06. Counted from the valence-band top, the runs put the level (+1/−1) at 5.17 eV.", "F₂ and O₂ are taken as no richer than at 1000 K and 1 bar, and all else is at 0 K. With the Fermi level less than 3.01 eV above the valence-band top its energy is below zero, so it would form until it had pushed the Fermi level back.", "Only the nearest neighbours are listed, so longer bonds may be left out. HSE06 often makes so wide a gap too narrow, by a few tenths of an eV or, in the widest, by over 2 eV, so levels may lie further from one edge or both than is given, and one just inside the true gap may be missed. The edges' error also passes into the formation energies of charged states, and of those with a shallow or localised carrier.", "Another form of this crystal is 1 meV per atom lower, so this one may be unstable to a distortion that this supercell can't hold."]}, "run_times": {"this_property": ["Our DFT code, r²SCAN single point (12 atoms, 5×5×5 k-mesh): 7 s on 4 vCPUs (AMD EPYC).", "Our DFT code, HSE06 single point with band energies (12 atoms, 54 k-points, bands at 1 k-point): 20 s on 16 vCPUs (AMD EPYC).", "Our DFT code, r²SCAN single point with band energies (12 atoms, 128 k-points, bands at 4 k-points): 7 s on 4 vCPUs (AMD EPYC).", "Our DFT code, r²SCAN DFPT Γ-point phonons, permittivity and Born charges with their ground state (12 atoms, 5×5×5 k-mesh, further k-points of its own for the field's response): 22 s on 16 vCPUs (AMD EPYC).", "pydefect, finite-size charge corrections, 13 runs: 2 to 5 s each on 4 vCPUs (AMD EPYC), summing to 39 s.", "Its runs, timed or not, include those on the perfect crystal, and any on an element, but not those behind its hull of competing phases."]}}